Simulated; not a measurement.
{"formula": "AgNiRhF6", "space_group": "P4_2nm", "property": "infrared spectrum", "method": {"name": "r²SCAN+U (U = 2.4 eV on Ni), from the harmonic vibrations at Γ and the Born charges, with those charges from Berry phases, and with the electronic permittivity in HSE06", "program": "dft", "known_error": "In our tests of r²SCAN on 200 measured infrared and Raman lines of 41 crystals, half of the frequencies were within 1.6% and nine in ten within 7%, soft ones worst, but no intensity was compared with a measurement; none of those tests was on a magnet."}, "notes": ["In our tests HSE06's electronic permittivity was 5% below the measured one in MnO, and 7 to 25% below PBEsol+U's in four oxides.", "By symmetry, the optical modes are 3B1 + 9B2, seen in Raman spectra alone; 8A1 + 14E, seen in both Raman and infrared spectra; and 3A2, seen in neither.", "Only a few kinds of bond are examined in naming a mode's motion, so it may also stretch others.", "The magnetic order has less symmetry than the atoms, and the modes are averaged over its domains, so any splitting that it causes is left out.", "The lines are at their harmonic, transverse frequencies, and a negative one is imaginary. Stability away from Γ wasn't calculated. Intensities are areas, averaged over directions and for a mole of the formula as it's written. A relative one has the largest as 100, and is null where symmetry forbids the line. Brackets give the direction of the field that is absorbed. Only the main shares of the kinetic energy are given.", "The remaining notes are on the crystal's structure and ground state.", "In our tests on five chlorides and bromides, the gap in r²SCAN with a U was up to 1.5 eV too narrow. We have tested no fluoride, whose gap may be several eV too narrow.", "r²SCAN+U can choose the wrong magnetic order, or give one to a crystal that really has none."], "caution": "Some of these results are doubtful; see the notes after them.", "values": {"infrared_active_lines": 22, "strongest_line_cm-1": null, "as_calculated_for_the_unstable_structure": {"strongest_line_cm-1": 444, "its_intensity_km_per_mol": 583, "total_intensity_km_per_mol": 2250, "highest_polar_longitudinal_frequency_cm-1": 554, "lines": [{"frequency_cm-1": -37, "symmetry": "B1", "relative_intensity": null, "raman_active": true, "kinetic_energy": "F 100%"}, {"frequency_cm-1": 38, "symmetry": "E (⊥ c)", "relative_intensity": 0, "raman_active": true, "kinetic_energy": "Ag 78%"}, {"frequency_cm-1": 66, "symmetry": "A2", "relative_intensity": null, "raman_active": false, "kinetic_energy": "F 100%"}, {"frequency_cm-1": 73, "symmetry": "E (⊥ c)", "relative_intensity": 0, "raman_active": true, "kinetic_energy": "F 43%, Rh 34%, Ni 19%"}, {"frequency_cm-1": 103, "symmetry": "B2", "relative_intensity": null, "raman_active": true, "kinetic_energy": "Ag 77%"}, {"frequency_cm-1": 106, "symmetry": "E (⊥ c)", "relative_intensity": 7, "raman_active": true, "kinetic_energy": "Ag 49%, F 35%"}, {"frequency_cm-1": 141, "symmetry": "A1 (∥ c)", "relative_intensity": 6, "raman_active": true, "kinetic_energy": "Ag 64%, F 16%"}, {"frequency_cm-1": 142, "symmetry": "E (⊥ c)", "relative_intensity": 3, "raman_active": true, "kinetic_energy": "F 84%"}, {"frequency_cm-1": 160, "symmetry": "B2", "relative_intensity": null, "raman_active": true, "kinetic_energy": "Rh 58%, F 27%"}, {"frequency_cm-1": 164, "symmetry": "A2", "relative_intensity": null, "raman_active": false, "kinetic_energy": "F 100%"}, {"frequency_cm-1": 174, "symmetry": "B1", "relative_intensity": null, "raman_active": true, "kinetic_energy": "F 100%"}, {"frequency_cm-1": 186, "symmetry": "E (⊥ c)", "relative_intensity": 7, "raman_active": true, "kinetic_energy": "Ni 55%, F 33%"}, {"frequency_cm-1": 195, "symmetry": "B2", "relative_intensity": null, "raman_active": true, "kinetic_energy": "Ni 65%, F 29%"}, {"frequency_cm-1": 214, "symmetry": "E (⊥ c)", "relative_intensity": 13, "raman_active": true, "kinetic_energy": "F 58%, Ni 38%"}, {"frequency_cm-1": 221, "symmetry": "A2", "relative_intensity": null, "raman_active": false, "kinetic_energy": "F 100%"}, {"frequency_cm-1": 222, "symmetry": "E (⊥ c)", "relative_intensity": 1, "raman_active": true, "kinetic_energy": "F 40%, Rh 32%, Ni 21%"}, {"frequency_cm-1": 223, "symmetry": "B1", "relative_intensity": null, "raman_active": true, "kinetic_energy": "F 100%"}, {"frequency_cm-1": 230, "symmetry": "A1 (∥ c)", "relative_intensity": 17, "raman_active": true, "kinetic_energy": "Ni 69%, Rh 17%"}, {"frequency_cm-1": 243, "symmetry": "E (⊥ c)", "relative_intensity": 4, "raman_active": true, "kinetic_energy": "F 85%"}, {"frequency_cm-1": 255, "symmetry": "E (⊥ c)", "relative_intensity": 8, "raman_active": true, "kinetic_energy": "F 69%, Rh 18%"}, {"frequency_cm-1": 285, "symmetry": "E (⊥ c)", "relative_intensity": 0, "raman_active": true, "kinetic_energy": "F 80%", "motion": "stretches Ni–F"}, {"frequency_cm-1": 315, "symmetry": "A1 (∥ c)", "relative_intensity": 7, "raman_active": true, "kinetic_energy": "F 88%", "motion": "stretches Ni–F"}, {"frequency_cm-1": 317, "symmetry": "B2", "relative_intensity": null, "raman_active": true, "kinetic_energy": "F 85%", "motion": "stretches Ni–F"}, {"frequency_cm-1": 319, "symmetry": "E (⊥ c)", "relative_intensity": 1, "raman_active": true, "kinetic_energy": "F 82%"}, {"frequency_cm-1": 326, "symmetry": "A1 (∥ c)", "relative_intensity": 0, "raman_active": true, "kinetic_energy": "F 96%"}, {"frequency_cm-1": 356, "symmetry": "B2", "relative_intensity": null, "raman_active": true, "kinetic_energy": "F 90%"}, {"frequency_cm-1": 384, "symmetry": "A1 (∥ c)", "relative_intensity": 67, "raman_active": true, "kinetic_energy": "F 72%, Rh 27%", "motion": "stretches Ni–F and Rh–F"}, {"frequency_cm-1": 402, "symmetry": "B2", "relative_intensity": null, "raman_active": true, "kinetic_energy": "F 87%", "motion": "stretches Ni–F"}, {"frequency_cm-1": 444, "symmetry": "E (⊥ c)", "relative_intensity": 100, "raman_active": true, "kinetic_energy": "F 87%", "motion": "stretches Rh–F and Ni–F"}, {"frequency_cm-1": 451, "symmetry": "A1 (∥ c)", "relative_intensity": 12, "raman_active": true, "kinetic_energy": "F 93%", "motion": "stretches Rh–F"}, {"frequency_cm-1": 458, "symmetry": "E (⊥ c)", "relative_intensity": 91, "raman_active": true, "kinetic_energy": "F 72%, Rh 28%", "motion": "stretches Rh–F"}, {"frequency_cm-1": 468, "symmetry": "B2", "relative_intensity": null, "raman_active": true, "kinetic_energy": "F 94%", "motion": "stretches Rh–F"}, {"frequency_cm-1": 490, "symmetry": "E (⊥ c)", "relative_intensity": 24, "raman_active": true, "kinetic_energy": "F 86%", "motion": "stretches Rh–F"}, {"frequency_cm-1": 498, "symmetry": "A1 (∥ c)", "relative_intensity": 18, "raman_active": true, "kinetic_energy": "F 93%", "motion": "stretches Rh–F"}, {"frequency_cm-1": 512, "symmetry": "B2", "relative_intensity": null, "raman_active": true, "kinetic_energy": "F 98%", "motion": "stretches Rh–F"}, {"frequency_cm-1": 513, "symmetry": "A1 (∥ c)", "relative_intensity": 0, "raman_active": true, "kinetic_energy": "F 99%", "motion": "stretches Rh–F"}, {"frequency_cm-1": 529, "symmetry": "B2", "relative_intensity": null, "raman_active": true, "kinetic_energy": "F 80%, Rh 19%", "motion": "stretches Rh–F"}]}}, "structure": {"cell": {"a": 4.942, "c": 9.668}, "sites": [["Ag", "2a", 0, 0, 0], ["Ni", "2a", 0, 0, 0.3302], ["Rh", "2a", 0, 0, 0.6682], ["F", "4c", 0.1732, 0.1732, 0.504], ["F", "4c", 0.2117, 0.2117, 0.8113], ["F", "4c", 0.2143, 0.2143, 0.1843]], "relaxed_in": "r²SCAN+U (U = 2.4 eV on Ni)", "starting_structure": "a calculated one from the Alexandria database"}, "ground_state": {"method": "r²SCAN+U", "program": "dft", "energy_above_hull_meV_per_atom": 82, "magnetic_order": "antiferromagnetic"}, "notes_on_the_results": {"notes": ["The second strongest line, at 458 cm⁻¹, is 91% as strong as the strongest, so a small error could make them change places. No line or strength counts as a value, since the structure is unstable.", "The Born charges, as means over directions and each element's atoms, are 1.38 for Ag, 2.46 for Ni, 2.83 for Rh and −1.11 for F. A line's dipole needn't follow from the mean Born charges, since their principal values run from −2.37 to −0.43 for F.", "An imaginary frequency means that in r²SCAN+U the crystal would distort along that vibration. Moving the atoms along the vibration at 37i cm⁻¹ would lower the space group to Pnn2."]}, "run_times": {"this_property": ["r²SCAN+U finite-difference Γ-point phonons with their ground state (36 atoms, 32 k-points, spin-polarised): 88 min on 16 vCPUs (Intel Xeon).", "r²SCAN+U single point with Berry-phase polarisation, 55 runs (36 atoms, 54 k-points, spin-polarised): 52 s to 3.3 min each on 16 vCPUs, summing to 97 min.", "HSE06 single point (36 atoms, 12 k-points, spin-polarised): 2.9 min on 16 vCPUs (Intel Xeon).", "HSE06 DFPT permittivity and Born charges with their ground state (36 atoms, 12 k-points, further k-points of its own for the field's response, spin-polarised): 19 min on 32 vCPUs (Intel Xeon).", "Together these used 60 vCPU-hours."]}}